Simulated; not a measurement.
{"fragment": "CCHCHCCCHO", "formula": "C6H3O", "face": "Ir(211)", "about": "Part of a network of reactions for the thermal atomic layer deposition of Ir on itself. The slab was cut from the crystal at rev-vdW-DF2's lattice (a = 3.859 Å), and is 8.5 Å thick, with its lowest 50% of atoms held. It has (111) terraces three atoms wide, between (100) steps. In rev-vdW-DF2's tests of this slab with Cl, CO and an adatom, a finer k-mesh than the energies' moved an energy of adsorption by up to 0.008 eV (0.4%), a wider cell (where the site was the same) by 0.009 eV (0.5%), and more held layers by 0.02 eV (1.2%), where the percentages are of those energies' mean size.", "method": "Plane-wave PAW DFT. rev-vdW-DF2 made the structures and vibrations, from starts that learned potentials proposed, and r²SCAN+rVV10, optB88-vdW and RPBE are single points on those structures. optB88-vdW is close kin to rev-vdW-DF2, so their agreement shows little, and RPBE has no dispersion, so it binds large fragments too weakly. A star marks what is adsorbed. Each fragment is alone in its cell on a clean face, where a film that grows is crowded and rough. Energies are electronic, with no zero-point energy unless they say so. The slab is Ir72, with its lowest 36 atoms held, in a cell of 1.09 nm² by 25 Å, with a dipole correction. Its k-mesh is 2×2 shifted for structures and 3×3 shifted for energies, which are extrapolated from a Gaussian smearing of 0.2 eV. Each energy had a search for lower electronic states. rev-vdW-DF2's also tested for a magnet, and the other methods have spin only where it found one. Free molecules and solids were relaxed in rev-vdW-DF2 too, in cells and meshes of their own, and each method has one cutoff for them and the slab. Atoms count as bonded within 1.22 times the sum of their covalent radii plus 0.1 Å, and hollows of different stacking aren't told apart. Wavenumbers are with the slab held still, so by the reduced mass the stretch of a bond to one of its atoms is too low, by up to about half where that atom is much the lighter.", "search": "The learned potential PET-MAD relaxed 112 starts, which were made by docking it at random sites. It then tried 96 changes to the lowest. Another learned potential relaxed 144 more starts. DFT relaxed 5 of the proposed structures.", "known_errors": ["Against 9 binding energies of H, O and small molecules on Ru, Rh and Ir, derived from measurements, the mean absolute error was 0.33 eV (29% of the mean size) in rev-vdW-DF2, 0.49 (43%) in r²SCAN+rVV10, 0.33 (29%) in optB88-vdW and 0.29 (25%) in RPBE. In rev-vdW-DF2, all of them were too strong. RPBE's error is mostly that of NH₃ and two alkanes, which it binds too weakly or not at all. In rev-vdW-DF2, 7 differences between them of over 0.2 eV (0.61 on average) were 25% off, and 100% had the right sign. So rev-vdW-DF2 missed our pass mark (0.2 eV and 25%, with differences under 50% off and 85% right in sign). Trends between faces are barely tested. No measured case had a halogen, a precursor or a large ligand, or was on Mo or a compound.", "A random 75 early fragments were searched again, about three times as hard and from another seed. In rev-vdW-DF2 that found a state over 0.1 eV lower (3% of a mean formation energy) in 6 of them, by at most 0.8 eV. The larger ones among them had had about 50 to 65 starts on PET-MAD, where later ones have 112."], "first_starts_that_became_something_else_on_PET-MAD": {"CCHCHCCCO* + H*": 2, "cyclo[C(CHO)CCHCHC]*": 2, "cyclo[CCH(CCCHO)CH]*": 2, "CCCHCCCHO* + H*": 1}, "formation_energy_eV": {"reaction": "6 CH4(g) + H2O(g) → CCHCHCCCHO* + 11.5 H2(g)", "rev-vdW-DF2": 6.09, "r²SCAN+rVV10": 6.67, "optB88-vdW": 6.33, "RPBE": 8.7, "range": "2.61 eV, 38% of their mean size (0.58 eV without RPBE)", "signs": "agree"}, "in_rev-vdW-DF2": {"bonded": "C to 3 Ir; C to 1 Ir (×2); C to 2 Ir (×2); O to 1 Ir", "bonds_to_the_slab_Å": {"C1–Ir(s)": [1.99, 2.01, 2.08], "C2–Ir(s)": [2.39], "C4–Ir(s)": [2.18], "C6–Ir(s)": [2.07, 2.15], "C7–Ir(s)": [2.07, 2.15], "O10–Ir(s)": [2.2]}, "own_bonds_Å": {"C1–C2": 1.46, "C2–C4": 1.47, "C4–C6": 1.44, "C6–C7": 1.46, "C7–C8": 1.45, "C8–O10": 1.26}, "bader_charge_e": -0.88, "bader_charges_e": {"C1": -0.34, "C2": -0.06, "C4": -0.07, "C6": -0.2, "C7": -0.22, "C8": 0.84, "O10": -1.04}, "work_function_eV": {"clean": 5.53, "with_it": 4.75}, "d_band_centre_of_the_bonded_atoms_when_clean_eV": -2.12, "largest_move_of_a_slab_atom_Å": 0.18, "wavenumbers_cm-1": "138 200 239 284 289 328 363 417 427 442 511 542 587 653 712 788 848 889 926 997 1084 1130 1211 1263 1309 1363 1443 2926 3025 3060", "poses_and_their_eV_above_it_on_the_structures_mesh": [["C to 3 Ir; C to 1 Ir (×2); C to 2 Ir (×2); O to 1 Ir", 0.0], ["C to 3 Ir; C to 1 Ir (×2); C to 2 Ir (×2); O to 1 Ir", 0.02], ["C to 2 Ir; C to 1 Ir (×2); O to 1 Ir", 0.23], ["C to 3 Ir; C to 1 Ir (×2); O to 1 Ir", 0.36], ["C to 3 Ir; C to 2 Ir (×2); O to 1 Ir", 0.43]], "structure_Å": "C1 0.00 0.00 0.13; C2 -0.57 -0.69 1.29; H3 0.10 -1.03 2.09; C4 -1.88 -0.13 1.63; H5 -2.29 -0.22 2.64; C6 -2.40 0.81 0.66; C7 -3.38 1.89 0.62; C8 -3.54 2.93 1.62; H9 -3.60 2.63 2.69; O10 -3.64 4.16 1.38; Ir(s) -1.44 0.74 -1.17; Ir(s) 0.69 -1.06 -1.40; Ir(s) 1.06 1.56 -0.57; Ir(s) -0.79 -2.74 0.07; Ir(s) -3.00 -1.17 0.08; Ir(s) -3.54 2.46 -1.37; Ir(s) -5.04 0.67 0.03; Ir(s) -3.22 5.02 -0.60"}, "run_times": ["a search for a fragment's poses with the learned potential PET-MAD (82 atoms): 753 s on 16 vCPUs (AMD EPYC).", "relaxations with a learned potential, and not DFT (82 atoms): 27 s on one shared H100.", "rev-vdW-DF2 relaxation of a slab, 6 runs (72 to 82 atoms): 37 to 567 s each on 16 vCPUs (AMD EPYC, Intel Xeon).", "rev-vdW-DF2 single point on a slab, with a search for lower electronic states, 3 runs (72 to 82 atoms): 23 to 506 s each on 16 vCPUs (AMD EPYC, Intel Xeon).", "r²SCAN+rVV10 single point on a slab, with a search for lower electronic states, 2 runs (72 to 82 atoms): 120 to 167 s each on 16 vCPUs (AMD EPYC).", "optB88-vdW single point on a slab, with a search for lower electronic states, 2 runs (72 to 82 atoms): 48 to 58 s each on 16 vCPUs (AMD EPYC).", "RPBE single point on a slab, with a search for lower electronic states, 2 runs (72 to 82 atoms): 37 to 149 s each on 16 vCPUs (AMD EPYC, Intel Xeon).", "rev-vdW-DF2 force constants of an adsorbate by finite differences in the DFT code, 2 runs (82 atoms): 1,612 to 1,639 s each on 16 vCPUs (AMD EPYC, Intel Xeon)."]}